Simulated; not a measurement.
{"formula": "BiCmV2O8", "space_group": "I-4m2", "property": "magnetic ground state among collinear orders", "method": {"name": "r²SCAN", "program": "dft", "known_error": "On compounds of Ce, Yb and the actinides in our tests, it told rightly whether a magnet has a net moment or is an antiferromagnet in 29 of 41, and gave moments to 30 of 43 that have no magnetic order."}, "notes": ["The moments are spins alone, and a site's is that within a sphere whose radius is about 0.4 of its atom's shortest bond.", "A label such as V1 counts that element's sites, in the structure's order.", "The values with spin–orbit coupling rest on a further run, with no atom moved and the spins started along c. All the others leave it out.", "Nearly all the compounds of Cm from which the hull is built are copies of like elements' compounds, so a missing competing phase is likelier than usual.", "With spin–orbit coupling a gap in r²SCAN is usually too narrow, so it needn't be nearer the real one than the gap without."], "caution": "Some of these results are doubtful; see the notes after them.", "structure": {"cell": {"a": 7.305, "c": 6.425}, "sites": [["Bi", "2a", 0, 0, 0], ["Cm", "2c", 0, 0.5, 0.25], ["V", "2b", 0, 0, 0.5], ["V", "2d", 0, 0.5, 0.75], ["O", "8i", 0.1812, 0, 0.6692], ["O", "8i", 0.3196, 0, 0.0802]], "relaxed_in": "r²SCAN", "starting_structure": "a calculated one, made by putting other elements into a structure from the Materials Project or the Crystallography Open Database, with its cell estimated from like compounds, by learned potentials and a fit to DFT's volumes"}, "values": {"magnetic_order": "ferromagnetic", "kind_of_order_is_decided_in_this_method": false, "net_moment_μB_per_formula_unit": 7.0, "magnetisation_T": 0.48, "site_moments_μB": {"Cm": 6.45, "V1": 0.03}, "with_spin_orbit": {"sizes_of_spin_moments_μB": {"Cm": 6.26}, "net_spin_moment_μB_per_formula_unit": 6.83}, "without_it_on_the_same_k_points": {"sizes_of_spin_moments_μB": {"Cm": 6.45}, "net_spin_moment_μB_per_formula_unit": 7.0}, "list_of_orders": [{"order": "parallel spins", "energy_meV_per_magnetic_atom": 0}, {"order": "spins opposed in half of the Cm–Cm pairs at 6.08 Å, all at 6.43 Å and half at 7.30 Å", "energy_meV_per_magnetic_atom": 0.1}, {"order": "spins opposed in all of the Cm–Cm pairs at 6.08 Å, none at 6.43 Å and none at 7.30 Å", "energy_meV_per_magnetic_atom": 0.1}, {"order": "spins opposed in half of the Cm–Cm pairs at 6.08 Å, all at 6.43 Å and all at 7.30 Å", "energy_meV_per_magnetic_atom": 0.1}]}, "ground_state": {"method": "r²SCAN", "program": "dft", "energy_above_hull_meV_per_atom": 2}, "notes_on_the_results": {"notes": ["By their coarse meshes of k-points, the list's energies can be several meV off.", "The lowest orders that were compared lie within 1 meV per magnetic atom of each other, so in this method the crystal would order only below about 10 K, if at all, unless other pairs of spins couple more strongly.", "The magnetic order is undecided, since the lowest states are too close to rank with confidence. One of them has opposed spins and no net moment, and the values are for another.", "This is the lowest state found from five collinear starts. The list's distances and energies, per Cm, are from rougher runs with fewer k-points, on the structure relaxed from parallel spins. With the full k-points, and relaxed only where that promised a gain, the best other state lies within 0.1 meV per Cm of it. The gap depends on the order: in r²SCAN and on the same k-points, another state, with opposed spins and no net moment, has a gap that is 0.17 eV wider. The list leaves out further states, from +0.3 up.", "Without spin–orbit coupling, a wide gap in r²SCAN of an oxide of Bi is typically within about 10% of the measured edge of absorption."]}}